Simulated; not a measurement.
{"step": "N(CH3)3* → CH3N(CH2)CH3* + H*", "face": "Ni(111)", "about": "Part of a network of reactions for the thermal atomic layer deposition of Ni on itself. The slab was cut from the crystal at rev-vdW-DF2's lattice (a = 3.497 Å), and is 6.1 Å thick, with its lowest 50% of atoms held. It's a magnet in rev-vdW-DF2, with up to 0.7 μB on an atom, and the learned potentials that proposed its structures take no spin. In rev-vdW-DF2's tests of this slab with Cl, CO and an adatom, a finer k-mesh than the energies' moved an energy of adsorption by up to 0.01 eV (0.8%), a wider cell (where the site was the same) by 0.007 eV (0.4%), and more held layers by 0.01 eV (0.6%), where the percentages are of those energies' mean size. r²SCAN+rVV10 makes the clean slab a stronger magnet than rev-vdW-DF2 does (0.81 μB an atom against 0.65), and can stand apart on it: counted from CH₄ and H₂, it puts a C atom 0.48 eV higher, against at most 0.13 on the pure metals without spin.", "method": "Plane-wave PAW DFT in our DFT code. rev-vdW-DF2 made the structures and vibrations, from starts that learned potentials proposed, and r²SCAN+rVV10, optB88-vdW and RPBE are single points on those structures. optB88-vdW is close kin to rev-vdW-DF2, so their agreement shows little, and RPBE has no dispersion, so it binds large fragments too weakly. A star marks what is adsorbed. Each fragment is alone in its cell on a clean face, where a film that grows is crowded and rough. Energies are electronic, with no zero-point energy unless they say so. The slab is Ni64, with its lowest 32 atoms held, in a cell of 0.85 nm² by 22.5 Å, with a dipole correction. Its k-mesh is 2×2 shifted for structures and 3×3 shifted for energies, which are extrapolated from a Gaussian smearing of 0.2 eV. Each energy had a search for lower electronic states. rev-vdW-DF2's also tested for a magnet, and the other methods have spin only where it found one. Wavenumbers are with the slab held still, so by the reduced mass the stretch of a bond to one of its atoms is too low, by up to about half where that atom is much the lighter. Reactants and products are each at their lowest found, and apart, from runs that aren't among those timed here. Free molecules and solids were relaxed in rev-vdW-DF2 too, in cells and meshes of their own, and each method has one cutoff for them and the slab. Atoms count as bonded within 1.22 times the sum of their covalent radii plus 0.1 Å, and hollows of different stacking aren't told apart.", "search": "The learned potential PET-MAD began 18 scans and 40 guesses with the bonds half made, and refined the lowest, which it also tried at 24 other places. Another learned potential climbed from 32 copies of the lowest tops. DFT tried 1 of the lowest paths, and a lower one may exist. Moves between sites and conformers are taken to be faster than the step. One calculator jumped between all these structures, which is the likely cause of any warning on its trajectory's energy.", "known_errors": ["Against 15 barriers of small molecules on Ru, Rh, Ir and NiAl, derived from measurements (three are those of functionals that match molecular beams, one of them RPBE), the mean absolute error was 0.41 eV (46% of the mean size) in rev-vdW-DF2, 0.50 (55%) in r²SCAN+rVV10, 0.35 (39%) in optB88-vdW and 0.16 (18%) in RPBE. On average rev-vdW-DF2 put the 7 from the gas 0.56 eV (77%) too low, the 5 splittings on the surface 0.29 eV (31%) too low and the 3 recombinations 0.28 eV (22%) too high. In rev-vdW-DF2, 29 differences between them of over 0.2 eV (0.87 on average) were 58% off, and 86% had the right sign. So rev-vdW-DF2 missed our pass mark (0.2 eV and 25%, with differences under 50% off and 85% right in sign). RPBE met it. Trends between faces are barely tested. No measured case had a halogen, a precursor or a large ligand, or was on Mo or a silicide.", "A random 162 steps were searched again on PET-MAD alone, about three times as hard and from another seed. In rev-vdW-DF2 its top was over 0.1 eV lower (about 14% of a typical barrier) in 24, and that much higher in 11. Only 10 of the lower ones were converged saddles that lead to the products, and those were at most 0.5 eV lower.", "As a test of the program alone, VASP made r²SCAN+rVV10 single points on the same structures for 1099 steps of smaller fragments without spin. Its barriers differed from our DFT code's by a mean 0.004 eV (0.6% of their mean size), and by at most 0.03."], "outcome": "The top is a saddle that was converged on DFT's forces, with a negative curvature along its mode. DFT relaxations from its two sides gave the structures before and after it. Those could stop at 0.05 eV/Å, so either may be a shelf and no true minimum.", "top_above_the_reactants_eV": {"rev-vdW-DF2": 0.81, "r²SCAN+rVV10": 0.85, "optB88-vdW": 0.92, "RPBE": 1.01, "range": "0.20 eV, 22% of their mean size (0.11 eV without RPBE)"}, "top_above_the_free_molecule_eV": {"rev-vdW-DF2": -0.3, "r²SCAN+rVV10": -0.44, "optB88-vdW": -0.29, "RPBE": 1.01, "range": "1.45 eV, 284% of their mean size (0.15 eV without RPBE)", "signs": "differ, but only by RPBE's"}, "reaction_energy_eV": {"rev-vdW-DF2": -0.05, "r²SCAN+rVV10": -0.05, "optB88-vdW": 0.09, "RPBE": 0.26, "range": "0.31 eV, 276% of their mean size (0.14 eV without RPBE)", "signs": "differ"}, "rates": {"about": "By transition-state theory, at kT/h over the highest in free energy of the top and the two sides, with no tunnelling, diffusion or count of equivalent paths. Where two fragments meet, a constant is per site, and is to be multiplied by both coverages. The adsorbate's atoms vibrate harmonically on a rigid slab, with imaginary modes and those under 50 cm⁻¹ raised to that, which understates the entropy of what is loosely bound.", "°C": [200, 300, 400], "forward": {"rev-vdW-DF2_zero_point_change_to_the_top_eV": -0.18, "rev-vdW-DF2_prefactor_over_the_top_at_300_°C_per_s": "2.7e+12", "log10_rate_constant_per_s": {"rev-vdW-DF2": [5.7, 6.9, 7.8], "r²SCAN+rVV10": [5.2, 6.5, 7.4], "optB88-vdW": [4.5, 5.9, 7.0], "RPBE": [3.5, 5.1, 6.3], "range": [2.2, 1.8, 1.5], "range_without_RPBE": [1.2, 1.0, 0.8]}}, "backward": {"rev-vdW-DF2_zero_point_change_to_the_top_eV": 0.02, "rev-vdW-DF2_prefactor_over_the_top_at_300_°C_per_s": "7.4e+12", "log10_rate_constant_per_s": {"rev-vdW-DF2": [3.5, 5.2, 6.3], "r²SCAN+rVV10": [3.0, 4.8, 6.0], "optB88-vdW": [3.9, 5.5, 6.6], "RPBE": [4.7, 6.2, 7.2], "range": [1.7, 1.4, 1.2], "range_without_RPBE": [0.9, 0.7, 0.6]}}, "from_the_gas": {"about": "Of an ideal gas that is trapped at every collision, and then either leaves or takes this step, on 15 sites a nm².", "collisions_per_site_and_s_at_10_Pa": [11000.0, 9500.0, 8800.0], "log10_chance_per_collision": {"rev-vdW-DF2": [-0.5, -1.0, -1.3], "r²SCAN+rVV10": [0.0, -0.2, -0.5], "optB88-vdW": [-0.6, -1.1, -1.4], "RPBE": [-14.3, -12.4, -11.1], "range": [14.3, 12.2, 10.6], "range_without_RPBE": [0.6, 0.9, 0.9]}}}, "in_rev-vdW-DF2": {"apart": {"N(CH3)3*": "N to 1 Ni", "CH3N(CH2)CH3*": "C to 2 Ni; N to 1 Ni", "H*": "H to 3 Ni"}, "along_the_path": {"before": {"eV_against_the_top_on_the_structures_mesh": -0.78, "parting_C6–H8_Å": 1.1, "bonded": "N to 1 Ni"}, "top": {"eV_against_the_top_on_the_structures_mesh": 0.0, "parting_C6–H8_Å": 1.51, "bonded": "N to 1 Ni; C to 1 Ni; H to 1 Ni"}, "after": {"eV_against_the_top_on_the_structures_mesh": -0.78, "parting_C6–H8_Å": 2.79, "bonded": "N to 1 Ni; C to 2 Ni; H to 3 Ni"}}, "at_the_top": {"bonds_to_the_slab_Å": {"N5–Ni(s)": [2.08], "C6–Ni(s)": [2.09], "H8–Ni(s)": [1.57]}, "own_bonds_Å": {"C1–N5": 1.48, "N5–C6": 1.48, "N5–C10": 1.48}, "bader_charge_e": -0.05, "bader_charges_e": {"C1": 0.28, "N5": -0.93, "C6": 0.13, "C10": 0.29}, "work_function_eV": {"clean": 5.33, "with_it": 3.94}, "d_band_centre_of_the_bonded_atoms_when_clean_eV": -1.46, "moment_of_the_cell_μB": {"clean": 41.45, "with_it": 40.74}, "largest_move_of_a_slab_atom_Å": 0.18, "wavenumbers_cm-1": "1001i 76 104 113 189 203 280 289 356 417 437 482 591 707 808 962 986 1045 1076 1116 1153 1218 1221 1378 1382 1410 1414 1424 1433 1438 1625 2883 2891 2925 2957 2971 2990 3014 3019", "structure_Å": "C1 0.00 0.00 2.88; H2 -0.97 -0.12 2.37; H3 -0.17 0.27 3.94; H4 0.54 -0.95 2.81; N5 0.79 1.06 2.20; C6 0.02 2.32 2.15; H7 0.69 3.19 2.25; H8 -1.12 2.13 1.18; H9 -0.74 2.37 2.95; C10 2.06 1.24 2.93; H11 1.86 1.51 3.99; H12 2.64 0.31 2.89; H13 2.65 2.04 2.45; Ni(s) 1.07 0.67 0.17; Ni(s) -0.18 2.82 0.14"}}, "notes": ["No barrier was sought between the gas and its adsorbed state."], "run_times": ["a search for a fragment's poses with the learned potential PET-MAD (77 atoms): 640 s on 16 vCPUs (Intel Xeon).", "a search for a step's saddles with the learned potential PET-MAD (77 atoms): 1,254 s on 16 vCPUs (Intel Xeon).", "rev-vdW-DF2 search for a saddle and its ends in our DFT code, with the learned potential PET-MAD choosing the steps (77 atoms): 756 s on 16 vCPUs (AMD EPYC).", "rev-vdW-DF2 relaxation of a slab in our DFT code (64 atoms): 78 s on 16 vCPUs (AMD EPYC).", "rev-vdW-DF2 single point on a slab in our DFT code, with a search for lower electronic states, 3 runs (64 to 77 atoms): 145 to 168 s each on 16 vCPUs (AMD EPYC, Intel Xeon).", "r²SCAN+rVV10 single point on a slab in our DFT code, with a search for lower electronic states, 2 runs (64 to 77 atoms): 550 to 653 s each on 16 vCPUs (Intel Xeon).", "optB88-vdW single point on a slab in our DFT code, with a search for lower electronic states, 2 runs (64 to 77 atoms): 158 to 185 s each on 16 vCPUs (AMD EPYC).", "RPBE single point on a slab in our DFT code, with a search for lower electronic states, 2 runs (64 to 77 atoms): 120 to 316 s each on 16 vCPUs (AMD EPYC, Intel Xeon).", "searches for saddles and their ends with a learned potential, and not DFT (77 atoms): 21 s on one shared H100.", "rev-vdW-DF2 force constants of an adsorbate by finite differences in our DFT code, 3 runs (77 atoms): 607 to 1,290 s each on 16 vCPUs (AMD EPYC, Intel Xeon)."]}